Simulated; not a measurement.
{"formula": "LiSr2AlSi2", "space_group": "Ibam", "property": "plasma frequency and Fermi velocity", "method": {"name": "r²SCAN", "program": "The DFT code and BoltzTraP2 26.3.1", "known_error": "In our tests on 28 metals, its plasma frequencies missed the measured ones by 13% in the median and were mostly too high, most of all in the magnets Fe and FeSn, at 1.7 and 2.6 times the measured."}, "notes": ["BoltzTraP2 interpolated the bands from 787 irreducible k-points. The sums over the Fermi surface are at 300 K, without spin–orbit coupling. The plasma frequency is Drude's, unscreened. All electrons are taken to have one mean free path λ, which isn't calculated. Correlations that make electrons heavier are left out."], "caution": "Some of these results are doubtful; see the notes after them.", "values": {"plasma_frequency_eV": 0.49, "rms_fermi_velocity_1e5_m_per_s": 2.45, "resistivity_times_mean_free_path_1e-16_ohm_m2": 526, "lowest_plasma_frequency_eV": 0.26, "highest_plasma_frequency_eV": 0.58, "resistivity_times_mean_free_path_along_best_axis_1e-16_ohm_m2": 389, "resistivity_times_mean_free_path_along_worst_axis_1e-16_ohm_m2": null}, "structure": {"cell": {"a": 6.309, "b": 14.424, "c": 6.295}, "sites": [["Li", "4a", 0, 0, 0.25], ["Sr", "8j", 0.2385, 0.163, 0], ["Al", "4b", 0.5, 0, 0.25], ["Si", "8j", 0.2309, 0.3981, 0]], "relaxed_in": "r²SCAN", "starting_structure": "a calculated one from the Alexandria database"}, "ground_state": {"method": "r²SCAN", "program": "dft", "energy_above_hull_meV_per_atom": 0, "magnetic_order": "none"}, "notes_on_the_results": {"notes": ["The plasma frequency is 0.58 eV along a, 0.58 along c and 0.26 along b, with a root mean square of 0.49. On their own k-mesh, these sums have 0.037 states per eV and atom at the Fermi level.", "The resistivity times λ is 389 × 10⁻¹⁶ Ω m² along c, 408 along a and 1500 along b, with a harmonic mean of 526. A product of over 999 isn't given as a value, since it is only rough, and the k-mesh's noise can make it far too low.", "In this method it has few carriers, whose number rests on a slight overlap of the bands, so these figures are only rough.", "The remaining notes are on the crystal's structure and ground state.", "The ground state's bands, in r²SCAN, touch or overlap only slightly, and that functional can close a real gap."]}, "run_times": {"this_property": ["r²SCAN single point with band energies, 7 runs (12 atoms, 160 k-points): from 9 s (bands at 54 k-points) to 26 s (bands at 320 k-points) on 16 vCPUs (Intel Xeon), summing to 1.9 min.", "BoltzTraP2, band interpolation and Boltzmann transport, 4 runs (12 atoms): from 3 s (4 bands, 54 irreducible k-points) to 6 s (5 bands, 787 irreducible k-points) on 4 vCPUs (AMD EPYC), summing to 15 s.", "Together these used 31 vCPU-minutes."]}}